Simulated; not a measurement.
{"formula": "LiScSiO4", "space_group": "Pnma", "property": "Bader charges", "method": {"name": "r²SCAN, with Bader's analysis of the density", "program": "our DFT code", "known_error": "In our tests on over 100 crystals, our DFT code's and VASP's mean charges of an element differed by 0.01 e in the median, and by about 0.3 e at most, in perchlorates, where our DFT code's match a calculation with all the electrons."}, "notes": ["Sites are numbered by element in the order of the structure's list, and are given only where an element's atoms differ by 0.05 e or more.", "A Bader charge is not an oxidation state: in a salt it's usually smaller, and in an alloy it also counts how the atoms share the space.", "Our own script averages the atoms' charges, and gives any maximum of the density on a bond between two like atoms of a non-metal or metalloid to those atoms.", "The remaining notes are on the crystal's structure and ground state.", "The gap in r²SCAN is typically 20 to 30% too narrow, by our tests."], "structure": {"cell": {"a": 10.414, "b": 5.97, "c": 4.807}, "sites": [["Li", "4a", 0, 0, 0], ["Sc", "4c", 0.2256, 0.25, 0.4924], ["Si", "4c", 0.4094, 0.25, 0.9314], ["O", "4c", 0.0528, 0.25, 0.699], ["O", "4c", 0.4004, 0.25, 0.2646], ["O", "8d", 0.1679, 0.5393, 0.2824]], "relaxed_in": "r²SCAN", "starting_structure": "a measured one from the Crystallography Open Database"}, "values": {"mean_charges_e": {"Li": 0.91, "Sc": 2.17, "Si": 3.3, "O": -1.59}, "charges_of_unlike_sites_e": {"O1": -1.61, "O2": -1.63, "O3": -1.57}, "mean_basin_volumes_Å3": {"Li": 3.2, "Sc": 8.5, "Si": 2.8, "O": 15.1}}, "ground_state": {"method": "r²SCAN", "program": "our DFT code", "energy_above_hull_meV_per_atom": 0, "magnetic_order": "none"}, "run_times": {"this_property": ["Our DFT code, r²SCAN single point with Bader charges (28 atoms, 140 k-points): 12 s on 16 vCPUs (AMD EPYC)."]}}